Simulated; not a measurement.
{"formula": "KBOF2", "space_group": "P2_1/c", "property": "point defect", "of": {"defect": "Be on B's site", "site": ["B", "4e", 0.0844, 0.1476, 0.1762]}, "method": {"name": "DD-RSH-CAM supercell at one k-point, with the atoms held where r²SCAN left them after a search in PBEsol, and corrected for its size", "program": "VASP 6.6.1, with our DFT code for the band gap and the permittivities, and pydefect 0.10.1 for the correction", "known_error": "Four deep acceptors' levels were 0.4 to 1.2 eV deeper than measured."}, "notes": ["The remaining notes are on the crystal's structure and ground state.", "The gap in r²SCAN is typically 20 to 30% too narrow, by our tests."], "caution": "Some of these results are doubtful; see the notes after them.", "structure": {"cell": {"a": 9.732, "b": 6.919, "c": 15.077, "beta": 128.7}, "sites": [["K", "4e", 0.1039, 0.0928, 0.431], ["K", "4e", 0.2852, 0.5664, 0.5823], ["K", "4e", 0.347, 0.7163, 0.8527], ["B", "4e", 0.0844, 0.1476, 0.1762], ["B", "4e", 0.2859, 0.1079, 0.6913], ["B", "4e", 0.346, 0.2332, 0.8654], ["O", "4e", 0.1414, 0.2386, 0.6256], ["O", "4e", 0.1999, 0.1392, 0.2967], ["O", "4e", 0.3576, 0.0828, 0.8062], ["F", "4e", 0.051, 0.549, 0.6313], ["F", "4e", 0.0896, 0.7152, 0.3665], ["F", "4e", 0.2292, 0.5818, 0.1357], ["F", "4e", 0.3431, 0.1514, 0.9531], ["F", "4e", 0.421, 0.1662, 0.6827], ["F", "4e", 0.4902, 0.6547, 0.0692]], "relaxed_in": "r²SCAN", "starting_structure": "a measured one from the Crystallography Open Database"}, "values": {"stable_charges": null, "transition_levels": null}, "ground_state": {"method": "r²SCAN", "program": "our DFT code", "energy_above_hull_meV_per_atom": 0, "magnetic_order": "none"}, "notes_on_the_results": {"notes": ["Charges from +1 to −1 were calculated, in a supercell of 120 atoms whose images lie 11.9 Å apart. There, at one mean-value k-point, away from Γ, VASP relaxed eleven defect structures with PBEsol, and then, with r²SCAN, the best at each charge that the defect held. A relaxation stops, often at its first step in the second functional, once it is predicted to gain under 4 meV more in the first or 8 meV in the second, and that gain is counted. One that runs out of steps may have up to 50 meV left. The size correction (after Kumagai and Oba) uses a static permittivity of 4.8 to 5.6 by axis. Of three sites it is on the one that is lowest at a charge of −1, by 0.03 and 0.06 eV in PBEsol. Its other charges were started only there, and on another site its levels may differ.", "VASP then ran DD-RSH-CAM on three of the defect's structures and on the perfect cell, with the atoms held. Those are the states that were stable in r²SCAN or might become so, and the hybrid hasn't tested any other charge. The valence-band top is the perfect cell's highest level, moved by r²SCAN's step from its k-point to the true top, and the gap of 12.0 eV is DD-RSH-CAM's by our DFT code. DD-RSH-CAM's share of exact exchange falls from 100% at short range to 50% at long range, which is the inverse of the crystal's electronic permittivity, and is half way between at 0.3 Å.", "Its levels in DD-RSH-CAM aren't settled, since not every run finished soundly.", "Counting from the valence-band top, the study from r²SCAN's energies, in HSE06's gap of 8.1 eV, has (0/−1) at 2.24 eV. That puts (0/−1) 5.87 eV below HSE06's conduction-band bottom.", "These further numbers aren't settled. By DD-RSH-CAM's own states, at 0 and −1, (0/−1) lies 4.79 eV above the valence-band top."]}, "run_times": {"this_property": ["Our DFT code, r²SCAN DFPT permittivity and Born charges with their ground state (60 atoms, 12 k-points, further k-points of its own for the field's response): 84 s on 16 vCPUs (Intel Xeon).", "Our DFT code, RPA@r²SCAN dielectric matrix at one q-point with its ground state (60 atoms, 2 k-points, 3,305 empty bands, 100 eV screening cutoff): 4.1 min on 16 vCPUs (AMD EPYC).", "Our DFT code, DD-RSH-CAM single point (60 atoms, 8 k-points): 3.6 min on 32 vCPUs (Intel Xeon).", "Our DFT code, r²SCAN single point (60 atoms, 12 k-points): 32 s on 4 vCPUs (Intel Xeon Platinum 8375C).", "Our DFT code, HSE06 single point (60 atoms, 8 k-points): 3.5 min on 32 vCPUs (Intel Xeon).", "Our DFT code, r²SCAN single point with band energies (60 atoms, 45 k-points, bands at 4 k-points): 18 s on 16 vCPUs (Intel Xeon).", "Our DFT code, r²SCAN DFPT Γ-point phonons, permittivity and Born charges with their ground state (60 atoms, 12 k-points, further k-points of its own for the field's response): 9 s on one H100 GPU.", "pydefect, finite-size charge corrections, 12 runs: 2 to 3 s each on 4 vCPUs, summing to 27 s.", "Its runs, timed or not, include those on the perfect crystal, and the semilocal search for the defect's structures."]}}